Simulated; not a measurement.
{"formula": "Sc6RuPd", "space_group": "I4/mmm", "property": "electric field gradients and quadrupole couplings", "method": {"name": "r²SCAN", "program": "our DFT code", "known_error": "In our tests on 74 crystals, none a known magnet or with a U, 83 quadrupole couplings lay typically 10% from the measured ones, but small ones can be far off, and in four salts with nearly degenerate d orbitals Fe's Mössbauer splittings were mostly 1.6 to 3 times too large."}, "notes": ["The gradients are for atoms at rest. Vzz is the tensor's principal value of largest size. A coupling is the size of eQVzz/h, for the isotope's tabulated quadrupole moment Q (Stone, IAEA, INDC(NDS)-0833, 2021). A site's number counts its element's sites in the structure's order.", "The gradient at Pd is what is left of large parts that cancel. In our repeats of gradients over 0.3 × 10²¹ V/m² that passed our other checks, our DFT code's and VASP's sizes differed by over a quarter at 3 of 36 sites of Pd and 12 of 55 of Pt.", "The gradients are those of the magnetic state, whose order, uneven filling of the orbitals or slight distortion can give a site a gradient or an asymmetry that the structure's symmetry forbids. Where it makes a site's atoms differ, the largest is given. An NQR line leaves out the hyperfine field of that order, which would split it.", "The remaining notes are on the crystal's structure and ground state.", "r²SCAN can give a metal moments that are too large, or that the real one lacks, and can choose the wrong order."], "caution": "Some of these results are doubtful; see the notes after them.", "structure": {"cell": {"a": 4.663, "c": 15.563}, "sites": [["Sc", "4e", 0, 0, 0.2465], ["Sc", "8g", 0, 0.5, 0.0999], ["Ru", "2a", 0, 0, 0], ["Pd", "2b", 0, 0, 0.5]], "relaxed_in": "r²SCAN", "starting_structure": "a calculated one from the Alexandria database"}, "values": {"sites": {"Sc1": {"Vzz_1e21_V_per_m2": 1.02, "asymmetry": 0.0, "Vzz_axis": "along c", "isotope": "45Sc", "quadrupole_coupling_size_MHz": 5.44, "highest_NQR_line_MHz": 1.17}, "Sc2": {"Vzz_1e21_V_per_m2": -1.03, "asymmetry": 0.08, "Vzz_axis": "at right angles to c", "isotope": "45Sc", "quadrupole_coupling_size_MHz": 5.46, "highest_NQR_line_MHz": 1.17}, "Ru": {"Vzz_1e21_V_per_m2": -4.32, "asymmetry": 0.0, "isotope": "101Ru", "quadrupole_coupling_size_MHz": 48.0, "highest_NQR_line_MHz": 14.4}, "Pd": {"Vzz_1e21_V_per_m2": 2.87, "asymmetry": 0.0, "isotope": "105Pd", "quadrupole_coupling_size_MHz": 45.8, "highest_NQR_line_MHz": 13.7}}}, "ground_state": {"method": "r²SCAN", "program": "our DFT code", "energy_above_hull_meV_per_atom": 74, "magnetic_order": "ferromagnetic"}, "notes_on_the_results": {"notes": ["At Ru and Pd, a coarser mesh of k-points may change the gradient by up to a quarter, or by 0.04 × 10²¹ V/m² where it is small."]}, "run_times": {"this_property": ["Our DFT code, r²SCAN single point with electric field gradients, 2 runs (8 atoms, spin-polarised): 36 s (1,125 k-points) and 42 s (2,352 k-points) on 16 vCPUs (Intel Xeon)."]}}